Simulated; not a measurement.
{"formula": "NpSe2Br2", "space_group": "C2/m", "property": "magnetic ground state among collinear orders", "method": {"name": "r²SCAN+rVV10", "program": "dft", "known_error": "On compounds of Ce, Yb and the actinides in our tests, it told rightly whether a magnet has a net moment or is an antiferromagnet in 29 of 41, and gave moments to 30 of 43 that have no magnetic order."}, "notes": ["The moments are spins alone, and a site's is that within a sphere whose radius is about 0.4 of its atom's shortest bond.", "The values with spin–orbit coupling rest on a further run, with no atom moved and the spins started along c. All the others leave it out. A small change in an actinide's spin doesn't show that the coupling matters little.", "A partly filled 5f shell has several states in r²SCAN, and a calculation can end in one that is up to 0.1 eV per atom above the lowest, with another gap and another ranking of the magnetic orders.", "The moments on neptunium are the spins alone, without the orbital moment, which opposes the spin and is usually as large or larger. The real moments on neptunium, and their order, may be quite different, or they may vanish.", "r²SCAN puts the filled 5f levels of neptunium too high and the empty ones too low, so the real gap may be much wider than r²SCAN's, as it was by 1.5 to 2 eV in our tests of three dioxides."], "caution": "Some of these results are doubtful; see the notes after them.", "values": {"magnetic_order": "antiferromagnetic", "kind_of_order_is_decided_in_this_method": true, "net_moment_μB_per_formula_unit": 0.0, "site_moments_μB": {"Np": [3.19, -3.19]}, "with_spin_orbit": {"sizes_of_spin_moments_μB": {"Np": 3.0}}, "without_it_on_the_same_k_points": {"sizes_of_spin_moments_μB": {"Np": 3.19}}}, "structure": {"cell": {"a": 7.013, "b": 13.457, "c": 7.066, "beta": 112.85}, "sites": [["Np", "4g", 0, 0.1462, 0], ["Se", "4i", 0.1321, 0, 0.332], ["Se", "4i", 0.3347, 0, 0.1395], ["Br", "8j", 0.2676, 0.2977, 0.2492]], "relaxed_in": "r²SCAN+rVV10", "starting_structure": "a calculated one from the Alexandria database"}, "ground_state": {"method": "r²SCAN+rVV10", "program": "dft", "energy_above_hull_meV_per_atom": 49}, "notes_on_the_results": {"notes": ["By their coarse meshes of k-points, the list's energies can be several meV off.", "The crystal's relaxation moved far from the starting structure.", "Spins are opposed in all of the Np–Np pairs at 3.94 Å and in half at 4.48 Å. The spins form (110) layers 1.7 to 4.1 Å apart, two up and two down.", "This is the lowest state found from 17 collinear starts. The list's distances and energies, per Np, are from rougher runs with fewer k-points, on the structure to which parallel spins first relaxed. With the two compared states relaxed and with the full k-points, this state lies 14.7 meV per Np below parallel spins. The list leaves out further states, from −11.3 up.", "Parallel spins gain 19.6 meV per Np by a distortion that changes the crystal's symmetry, to which an opposed order led, and the comparison allows for that. Much of that gain may come from another filling of the f orbitals, and not from the atoms' moves.", "In its magnetic order, a distortion shifts atoms by up to 0.04 Å, which is averaged out in the structure that is given."]}}